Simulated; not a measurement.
{"formula": "Mn(OH)Cl", "space_group": "Pnma", "property": "refractive index and optical absorption", "method": {"name": "r²SCAN+U+rVV10 by independent particles, moved to HSE06's gap, without excitons, local fields, phonons or spin–orbit coupling", "program": "dft", "known_error": "We have no test on magnets, and in our tests on 54 other crystals with direct gaps over 1.2 eV, it missed the refractive index measured below the gap by 3% on average."}, "notes": ["In a magnet one shift for all transitions is crude, and those within an ion's own shell, which colour many such crystals, are missing. Its magnetic order, with its orbitals, has less symmetry than the given structure, and so adds to any difference between polarisations. Domains, or warmth, would average that part out. Local fields would lower the index and the absorption most for light polarised perpendicular to its layers. In our tests on four layered semiconductors, that index less the one within the layers was 0.2 to 0.6 too high, so a large birefringence may be half the real one, and a small one many times too small or of the wrong sign.", "The onsets share the error of HSE06's gap. We have no test on such salts of divalent manganese, and in our tests on ten ionic halides without moments, to which it gave 4 to 6 eV, HSE06 was 1.1 to 2.6 eV narrower than the measured band gap.", "The remaining notes are on the crystal's structure and ground state.", "In our tests on oxides of divalent Mn or Ni, the gap in r²SCAN with a U was mostly too narrow, by up to 1.8 eV.", "r²SCAN+U+rVV10 can choose the wrong magnetic order, or give one to a crystal that really has none."], "caution": "Some of these results are doubtful; see the notes after them.", "values": {"refractive_index_at_long_wavelengths": 1.77, "electronic_permittivity": 3.14, "refractive_index_at_589_nm": 1.8, "refractive_index_at_589_nm_by_polarisation": {"along a": 1.79, "along b": 1.81, "along c": 1.79}, "birefringence_at_long_wavelengths": 0.02, "birefringence_at_589_nm": 0.024, "abbe_number": 44, "onset_of_direct_absorption_at_1_per_μm_eV": 5.48, "onset_above_band_gap_eV": 0.75, "onset_of_direct_absorption_at_10_per_μm_eV": 6.01, "direct_absorption_at_589_nm_per_μm": 0, "efficiency_of_an_ideal_solar_cell_0.5_μm_thick_by_direct_absorption_percent": 0.0}, "structure": {"cell": {"a": 6.005, "b": 3.514, "c": 10.655}, "sites": [["Mn", "4c", 0.2246, 0.25, 0.0139], ["O", "4c", 0.4173, 0.25, 0.5929], ["H", "4c", 0.4296, 0.25, 0.6834], ["Cl", "4c", 0.0863, 0.25, 0.3616]], "relaxed_in": "r²SCAN+U+rVV10 (U = 1.7 eV on Mn)", "starting_structure": "a calculated one from the Open Quantum Materials Database"}, "ground_state": {"method": "r²SCAN+U+rVV10", "program": "dft", "energy_above_hull_meV_per_atom": 0, "magnetic_order": "antiferromagnetic"}, "notes_on_the_results": {"notes": ["Every transition is moved up by 0.92 eV, which makes the least direct gap 4.74 eV, as in HSE06. That is also its band gap, to within 0.02 eV.", "The transition across r²SCAN+U+rVV10's least direct gap is forbidden or nearly so: its Kane energy 2|p|²/m is under 0.01 eV. The first transition at that point whose mean Kane energy is 1 eV or more lies 1.54 eV higher.", "Direct absorption that is under 1 per μm, but can still matter in a thick piece, begins at the least direct gap of 4.74 eV.", "Some polarisation reaches 1 per μm at 5.42 eV, and at 5.51 eV all of them do, a spread of 0.09 eV. By axis, it is first reached at 5.51 eV along a, 5.51 eV along b and 5.42 eV along c.", "Up to 12 eV, the mean ε₂, smoothed, has peaks of 4.0 at 8.4 eV and 3.8 at 10.8 eV.", "The order of its spins splits polarisations that the given structure makes alike, so the spread of the onsets is unsure, and the birefringence may owe something to that order."]}, "run_times": {"this_property": ["HSE06 single point with band energies (32 atoms, 12 k-points, bands at 8 k-points, spin-polarised): 69 s on 16 vCPUs (AMD EPYC).", "r²SCAN+U+rVV10 single point with independent-particle optics, 2 runs (32 atoms, 100 k-points, spin-polarised): 48 s (1 k-point for the optics, 96 empty bands) and 36 min (136 empty bands) on 16 vCPUs (AMD EPYC).", "Together these used 10 vCPU-hours."]}}